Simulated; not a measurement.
{"formula": "As2S2.25O0.75", "space_group": "P2_1/c", "property": "random alloy", "of": {"alloy": "As2(S1-xOx)3", "x": 0.25}, "method": {"name": "r²SCAN+rVV10 on a special quasirandom cell of 120 atoms, at 0 K and without the entropy of mixing; the gap is HSE06's without spin–orbit coupling, self-consistent on one k-point, plus what a dense mesh adds in the end members, and with degenerate band edges averaged", "program": "The DFT code, and icet 4.0 for the arrangement", "known_error": "In our tests on 150 semiconductors to which it gave 1 to 4 eV, HSE06 missed the measured gap by 0.3 eV on average, and was up to about 1 eV too narrow in ionic ones."}, "notes": ["The distances are means over each shared site's 2 nearest atoms in the structure that is given, and leave out any bond that the cell has formed since.", "O is spread evenly over 3 kinds of site, though real atoms may prefer one.", "Coordinates of k are in the reciprocal axes of the conventional cell."], "caution": "Some of these results are doubtful; see the notes after them.", "structure": {"cell": {"a": 4.61, "b": 10.176, "c": 11.219, "beta": 114.37}, "sites": [["As", "4e", -0.0756, 0.3438, 0.1915], ["As", "4e", 0.2535, 0.1577, 0.0189], [{"S": 0.75, "O": 0.25}, "4e", 0.1726, 0.783, 0.1444], [{"S": 0.75, "O": 0.25}, "4e", 0.0537, 0.1478, 0.1593], [{"S": 0.75, "O": 0.25}, "4e", 0.5589, 0.6473, 0.9482]], "relaxed_in": "r²SCAN+rVV10", "starting_structure": "one between the relaxed As2S3 and As2O3, both begun in the structure of As2S3, which is a measured one from the Crystallography Open Database"}, "values": {"band_gap_eV": 3.0, "band_gap_with_spin_orbit_eV": 2.99, "gap_type": null, "bowing_at_this_x_eV": null, "end_members_gaps_in_this_structure_eV": {"As2S3": 2.72}, "mixing_energy_meV_per_atom": 60.1, "interaction_parameter_eV_per_shared_site": 0.534, "formation_energy_eV_per_atom": -0.39, "density_g_per_cm3": 3.24, "volume_Å3_per_atom": 23.97, "volume_above_vegards_law_percent": 11.0, "mean_lengths_of_the_given_structures_bonds_Å": {"As–S": 2.27, "As–O": 1.81}}, "ground_state": {"method": "r²SCAN+rVV10", "program": "dft", "energy_above_hull_meV_per_atom": 64}, "notes_on_the_results": {"notes": ["The cell didn't keep the structure that is given, since its atoms lie 0.36 Å (rms) from their sites, so its values are those of a distorted form.", "The valence top has only 29% of its weight near k = (0.03, 0, 0.38), unlike an end member's, so the gap counts as neither direct nor indirect. It may be narrower in a larger cell.", "The bowing has no value, since the end members' structures differ too much. Taken as they stand, the gaps would give 3.01 eV.", "That figure is of the gap from near k = (0.03, 0, 0.38) to Γ, which is 2.97 eV in As2S3 and 5.34 in As2O3.", "In the form that it relaxes to, As2O3 has a gap of 4.84 eV.", "As2O3 keeps this space group, but differs much from As2S3 in its atoms' places or its cell's shape, and the mixing energy and Vegard's law are taken from that form.", "Among measured and predicted phases the hull is of As2S3 (P2_1/c) and another form of As2O3 (P2_1/c), and lies 4 meV per atom below those end members.", "The structure is the supercell's average, in As2S3's symmetry, and the atoms lie up to 0.87 Å from its sites. A learned potential took the relaxation's first steps, and DFT finished it.", "The formation energy is relative to grey As, O₂ molecules and orthorhombic S₈."]}, "run_times": {"this_property": ["r²SCAN+rVV10 single point, 2 runs (20 atoms, 20 k-points, spin-polarised): 8 to 9 s each on 16 vCPUs (AMD EPYC).", "r²SCAN+rVV10 relaxation, 4 runs (20 atoms): from 6 s (84 k-points, 2 steps) to 18 s (20 k-points, 10 steps) on 16 vCPUs (AMD EPYC), summing to 44 s.", "r²SCAN+rVV10 single point with band energies, 3 runs (20 atoms, 20 k-points): from 9 s (bands at 37 k-points) to 14 s (bands at 72 k-points) on 16 vCPUs (AMD EPYC), summing to 34 s.", "The learned potential PET-MAD, first guess at the structure, which DFT may not use (20 atoms): 17 s on 4 vCPUs (Intel Xeon).", "r²SCAN+rVV10 single point, 3 runs (20 atoms): from 8 s (48 k-points) to 12 s (40 k-points, spin-polarised) on 16 vCPUs (Intel Xeon), summing to 29 s.", "r²SCAN+rVV10 single point (20 atoms, 48 k-points): 28 s on 4 vCPUs (Intel Xeon).", "r²SCAN+rVV10 relaxation, 5 runs: from 9 s (20 atoms, 20 k-points, 6 steps) to 4.3 min (120 atoms, 2×2×2 k-mesh, 10 steps) on 16 vCPUs, summing to 5.2 min.", "r²SCAN+rVV10 single point with band energies, 4 runs: from 6 s (20 atoms, 45 k-points, bands at 20 k-points) to 56 s (120 atoms, 1 k-point, bands at 6 k-points) on 16 vCPUs (Intel Xeon), summing to 88 s.", "r²SCAN+rVV10 single point with band energies, 2 runs (20 atoms, 6 k-points, bands at 5 k-points): 14 s each on 4 vCPUs (Intel Xeon).", "The learned potential PET-MAD, relaxations of the shaken end members, with the choice of their supercell (120 atoms): 80 s on 4 vCPUs (Intel Xeon).", "HSE06 single point with band energies, 4 runs (20 atoms, bands at 5 k-points): from 25 s (20 k-points) to 56 s (6 k-points) on 16 vCPUs (Intel Xeon), summing to 2.4 min.", "icet and the learned potential PET-MAD, search for a special quasirandom structure, and its relaxation to start DFT from (120 atoms): 2.4 min on 4 vCPUs (Intel Xeon).", "r²SCAN+rVV10+SOC single point with band energies, 2 runs (20 atoms, 6 k-points, bands at 5 k-points): 11 to 15 s each on 16 vCPUs (Intel Xeon).", "HSE06 single point with unfolded bands (120 atoms, 1 k-point, bands at 5 k-points): 1.7 h on 32 vCPUs (Intel Xeon).", "Together these used 59 vCPU-hours.", "Its runs, timed or not, include those on its pure end members."]}}